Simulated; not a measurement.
{"formula": "La2NiPt3P4", "space_group": "P-4m2", "property": "orbital make-up of the electronic states", "method": {"name": "r²SCAN, with Löwdin's projections of the states", "program": "our DFT code", "known_error": "In our tests on 61 crystals, our DFT code and VASP agreed within 0.05 eV on a centre and 1 point on a share nine times in ten, but another choice of orbitals often changes a share by 10 to 60% of itself, and typically moves a centre by 0.1 eV, or by 0.3 for an early metal's d and 0.7 for a metal's p."}, "notes": ["Our DFT code projects the states on free atoms' orbitals, made orthogonal by Löwdin's method, and our own script averages over energy, so counts and shares are approximate.", "A shell's centre is the mean energy of the middle 80% of its filled states, over all its element's atoms, and its marks are the means around their 10% and 90% points. Its count includes its share of the bonds, so a formally empty shell has one too.", "Energies are from the Fermi level, and states are counted down to −12 eV, or −17 for La 5d and P 3p. A shell may have gaps between its marks, so its centre is a mean and needn't be a level. Weight in a distant band can pull a mark far out, and the centre too.", "Densities of states are of both spins, and are converged to about 5%, except beside narrow peaks and in dips. Those at the Fermi level are averaged over about 0.1 eV, so beside a steep edge they take in its tail.", "The rest of the states lies in shells that aren't named, such as most elements' outer s, or in no orbital, as between the atoms. Most metals' empty p shells aren't projected on, so their neighbours' counts and shares take in part of that weight.", "The d shell of La is wide enough to take in part of the neighbours' states, so its weight in the filled states and at the Fermi level can be too high.", "The f shell of La is empty in the free atom, so its count is mixed in from other states, and its weight in the filled states and at the Fermi level depends much on the projection.", "These states are calculated without spin–orbit coupling, which would split Pt 5d."], "structure": {"cell": {"a": 4.3, "c": 9.474}, "sites": [["La", "2g", 0, 0.5, 0.2483], ["Ni", "1a", 0, 0, 0], ["Pt", "1b", 0.5, 0.5, 0], ["Pt", "2g", 0, 0.5, 0.6144], ["P", "1c", 0.5, 0.5, 0.5], ["P", "1d", 0, 0, 0.5], ["P", "2g", 0, 0.5, 0.8746]], "relaxed_in": "r²SCAN", "starting_structure": "a calculated one from the Alexandria database"}, "values": {"filled_shells": {"La 5d": {"electrons_per_atom": 2.3, "centre_eV": -3.36, "lower_mark_eV": null, "upper_mark_eV": -0.6}, "La 4f": {"electrons_per_atom": 0.2, "centre_eV": -2.22, "lower_mark_eV": -6.0, "upper_mark_eV": -0.3}, "Ni 3d": {"electrons_per_atom": 8.9, "centre_eV": -1.67, "lower_mark_eV": -3.2, "upper_mark_eV": -0.6}, "Pt 5d": {"electrons_per_atom": 8.8, "centre_eV": -4.5, "lower_mark_eV": -6.7, "upper_mark_eV": -2.0}, "P 3p": {"electrons_per_atom": 3.6, "centre_eV": -4.64, "lower_mark_eV": -7.3, "upper_mark_eV": -1.1}}, "states_at_the_fermi_level_per_eV_per_atom": 0.31, "mean_states_per_eV_per_atom_in_ranges_from_the_fermi_level": {"−1.5 to 0 eV": 0.59, "−0.3 to 0 eV": 0.4, "0 to 0.3 eV": 0.29, "0 to 1.5 eV": 0.33}, "shares_at_the_fermi_level_percent": {"P 3p": 30, "Ni 3d": 21, "Pt 5d": 20, "La 5d": 14, "La 4f": 4, "the rest": 10}, "states_at_the_fermi_level_per_eV_per_atom_of_its_element": {"La 5d": 0.22, "La 4f": 0.064, "Ni 3d": 0.66, "Pt 5d": 0.21, "P 3p": 0.23}}, "ground_state": {"method": "r²SCAN", "program": "our DFT code", "energy_above_hull_meV_per_atom": 95, "magnetic_order": "none"}, "notes_on_the_results": {"notes": ["Part of La 5d lies far down, among the s bands, which pull its lower mark down to −9.7 eV, so that isn't given as a value.", "Within 1.5 eV of the Fermi level the density of states, per eV and atom and averaged over about 0.1 eV, is highest (0.97) at −0.65 eV. It stays above half of that from −0.93 to −0.28 eV. Within 1.5 eV of the Fermi level it is lowest (0.23) at +0.45 eV."]}, "run_times": {"this_property": ["Our DFT code, r²SCAN single point with density of states (10 atoms, 256 k-points, 1,575-point k-mesh for the density of states): 25 s on 16 vCPUs (AMD EPYC)."]}}